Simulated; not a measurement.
{"formula": "Ta2Ge", "space_group": "I4/mcm", "property": "phonon-limited electrical resistivity", "method": {"name": "Harmonic phonons and their coupling to the electrons by linear response in r²SCAN, without spin–orbit coupling, and then the Boltzmann equation, whose result our own script scales to the converged plasma energy", "program": "dft", "known_error": "In our tests it gave 0.35 to 1.6 times the measured resistivities of 37 compounds, and typically 0.85 times."}, "notes": ["The mesh of phonons stands for a supercell 15 Å wide. The electrons' smearing of 0.4 eV, with which the phonons were calculated, can hide a weak charge-density wave. For the sums over the Fermi surface, the phonons and their coupling were interpolated onto a much denser mesh.", "The resistivity that is given without an axis is the inverse of the conductivity's mean over directions, the mean free path is a mean too, and the plasma energy a root mean square.", "Spin–orbit coupling is left out, which may matter with Ta.", "In our tests on 20 superconductors, λ in r²SCAN was typically 1.5 times the value inferred from experiment."], "caution": "Some of these results are doubtful; see the notes after them.", "values": {"resistivity_300K_microohm_cm": 57, "resistivity_by_axis_300K_microohm_cm": {"a": 70, "c": 41}, "resistivity_rise_300K_percent_per_K": 0.35, "resistivity_77K_microohm_cm": 11, "resistivity_of_8nm_wire_along_best_of_three_axes_300K_microohm_cm": 52, "current_weighted_mean_free_path_300K_nm": 3.0, "drude_lifetime_300K_fs": 6.1, "electronic_thermal_conductivity_by_wiedemann_franz_300K_W_per_m_K": 13, "plasma_energy_eV": 3.8, "plasma_energy_by_axis_eV": {"a": 3.4, "c": 4.4}, "root_mean_square_fermi_speed_1e6_m_per_s": 0.4, "states_of_both_spins_at_fermi_level_per_eV_per_atom": 0.58, "electron_phonon_coupling_lambda": 0.68, "transport_electron_phonon_coupling": 0.7, "phonon_energy_below_which_half_of_the_transport_coupling_lies_meV": 12, "phonon_energy_below_which_half_of_the_resistivity_at_77K_lies_meV": 11}, "measured": ["Measured on Ta2Ge (phase not stated): resistivity 330 μΩ cm (298 K)."], "structure": {"cell": {"a": 6.194, "c": 5.234}, "sites": [["Ta", "8h", 0.1604, 0.6604, 0], ["Ge", "4a", 0, 0, 0.25]], "relaxed_in": "r²SCAN", "starting_structure": "a calculated one from the Alexandria database"}, "ground_state": {"method": "r²SCAN", "program": "dft", "energy_above_hull_meV_per_atom": 59, "magnetic_order": "none"}, "notes_on_the_results": {"notes": ["In μΩ cm, the resistivity is 1207 times the transport coupling, λ_tr, over the square of the plasma energy in eV, times 0.97 for how fully 300 K excites the phonons, and times 0.98 for the rest: the current favours the states that scatter least, and the bands change within kT of the Fermi level. The rise with temperature and the value at 77 K are by Ziman's formula, which at 77 K lay 10 to 80% above the full Boltzmann equation in our tests.", "The wire is a square one along c, the best of three directions at right angles, whose walls scatter every electron diffusely. Wires in other directions may differ: in our two tests on cubic metals, they gave up to 7% more in NiAl, and about twice as much in ReO₃.", "The mean free path isn't scaled to the converged plasma energy, and its convergence with the mesh for the Fermi surface wasn't checked. With an eighth of the points on the mesh for the Fermi surface, the resistivity comes out 1% lower, and the wire's differs by 1%. The full mesh's density of states is within 3% of the converged one. The phonons' own mesh wasn't refined. The phonons were calculated directly at none of the wavevectors that would double the primitive cell, so an instability there could be missed.", "The remaining notes are on the crystal's structure and ground state.", "Another structure of this formula, one from OQMD in space group Pnma, lies 53 meV per atom below the crystal."]}, "run_times": {"this_property": ["r²SCAN single point, 2 runs (6 atoms): 3 s (5×5×5 k-mesh) and 9 s (864 k-points) on 4 vCPUs.", "r²SCAN relaxation (6 atoms, 360 k-points, 3 steps): 9 s on 4 vCPUs (Intel Xeon).", "r²SCAN DFPT electron–phonon coupling with its ground state, Boltzmann resistivity and Eliashberg equations (6 atoms, 6×6×6 k-mesh, 3×3×3 q-mesh, 16×16×16 fine k- and q-mesh): 5.3 min on 60 vCPUs (AMD EPYC).", "Together these used 5.3 vCPU-hours."]}}